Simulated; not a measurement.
{"formula": "ZnTe", "space_group": "F-43m", "property": "point defect", "of": {"defect": "Ni on Zn's site"}, "method": {"name": "r²SCAN+rVV10 supercell at one k-point, searched from several starting structures in PBEsol, corrected for its size, and set against HSE06's band edges, with the energies of the states that are stable or nearly so from a larger supercell of 128 atoms", "program": "VASP 6.6.1, with our DFT code for the band edges and the permittivity, and pydefect 0.10.1 for the correction", "known_error": "Twenty-nine levels of Ti to Cu, nearly all in tetrahedral semiconductors, were 0.2 eV from measured ones on average, but both in gaps of over 3.5 eV were 0.8 too high; formation energies were 0.5 eV off for Schottky and Frenkel pairs, nearly all in halides, and a like calculation of neutral oxygen vacancies was 0.8 eV off; those tests had no larger supercell."}, "notes": ["Charges from +2 to −2 were calculated, in a supercell of 54 atoms whose images lie 12.9 Å apart. There, at one mean-value k-point, away from Γ, VASP relaxed 21 defect structures with PBEsol, and then, with r²SCAN+rVV10, the best at each charge that the defect held. A relaxation stops, often at its first step in the second functional, once it is predicted to gain under 4 meV more in the first or 8 meV in the second, and that gain is counted. One that runs out of steps may have up to 50 meV left. The size correction (after Kumagai and Oba) uses a static permittivity of 10.3.", "The remaining notes are on the crystal's structure and ground state.", "The gap in r²SCAN+rVV10 is typically 20 to 30% too narrow, by our tests.", "With spin–orbit coupling a gap in r²SCAN+rVV10 is usually too narrow, so it needn't be nearer the real one than the gap without."], "caution": "Some of these results are doubtful; see the notes after them.", "structure": {"cell": {"a": 6.082}, "sites": [["Zn", "4a", 0, 0, 0], ["Te", "4c", 0.25, 0.25, 0.25]], "relaxed_in": "r²SCAN+rVV10", "starting_structure": "a measured one from the Crystallography Open Database"}, "values": {"host_band_gap_eV": 2.32, "stable_charges": [0, -1, -2], "transition_levels": [{"charges": "0/-1", "above_valence_band_eV": 1.12, "below_conduction_band_eV": 1.2}, {"charges": "-1/-2", "above_valence_band_eV": 2.12, "below_conduction_band_eV": 0.19}], "formation_energy_with_fermi_level_at_valence_band_top_eV": {"+2": 1.56, "+1": 0.82, "0": 0.68, "-1": 1.8, "-2": 3.92}, "formation_energy_with_fermi_level_in_mid_gap_eV": 0.64, "growth_for_these_energies": {"favours_the_defect": "most", "chemical_potentials_from_elements_at_0_K_eV": {"Ni": 0.0, "Zn": -0.65}, "in_equilibrium_with": ["solid NiTe (structure by analogy)"]}, "unpaired_electrons": {"0": 2, "-1": 1, "-2": 0}, "capture_of_a_carrier": {"charge_before": 0, "captures": "electron", "zero_phonon_line_eV": 1.2, "relaxation_energy_eV": 0.18, "mean_phonon_energy_meV": 17, "huang_rhys_factor": 10.3, "classical_barrier_to_nonradiative_capture_eV": 1.49, "emission_peak_if_radiative_eV": 1.03, "emission_width_at_300_K_eV": 0.23}}, "ground_state": {"method": "r²SCAN+rVV10", "program": "our DFT code", "energy_above_hull_meV_per_atom": 0, "magnetic_order": "none"}, "notes_on_the_results": {"notes": ["Aligned by the mean electrostatic potential, HSE06's valence-band top lies 0.26 eV below r²SCAN+rVV10's, and its conduction-band bottom 0.22 eV above r²SCAN+rVV10's, whose gap is 1.84 eV with the supercell's settings. These values leave out spin–orbit coupling, which narrows the ground state's gap by 0.28 eV. Unless it is said below, a deep level stays put while those edges move, so its depth changes by that edge's shift.", "With r²SCAN+rVV10, VASP also relaxed the states that are stable or nearly so in a larger supercell, of 128 atoms whose images lie 17.2 Å apart, and corrected them likewise. That changed their energies by −0.04 eV at +1, +0.05 eV at 0, +0.03 eV at −1 and −0.01 eV at −2. The results include those changes, while the structures, the relaxation that follows a capture and any other state's energy are the first cell's. Counting from the valence-band top, the first cell alone gave (0/−1) at 1.14 eV; (−1/−2) at 2.16 eV.", "No positive state was found to be stable in the gap (though the crossing (+1/0) lies only 0.14 eV inside the valence band).", "At a charge of 0, with two unpaired electrons and 75% of the atoms' spin on one Ni, it has 4 Te at 2.55 to 2.59 Å, where Zn had 4 Te at 2.63 Å. At a charge of −1, with one unpaired electron and 87% of the atoms' spin on one Ni, it has 4 Te at 2.54 Å, where Zn had 4 Te at 2.63 Å. At a charge of −2, it has 4 Te at 2.45 Å, where Zn had 4 Te at 2.63 Å.", "At a charge of 0 the defect can capture an electron from the conduction-band bottom, which frees 1.20 eV. The atoms then move, by 2.3 amu^½ Å in mass-weighted distance, and give 0.18 eV to phonons, so the emission peaks at 1.03 eV. Of that relaxation, 0.06 eV is the correction for the cell's size, mostly for the ions' polarisation beyond it. The motion and its forces are only those within the cell. By the forces that set off that motion, the phonons' mean energy is 17 meV, and so the Huang–Rhys factor is 10. That makes the band 0.13 eV wide at half its height in the cold, and 0.23 eV at 300 K. The two states' parabolas cross 1.5 eV up, which is the classical barrier to capture without light. Any error in HSE06's gap passes into these energies. Stiff modes rule the phonons' mean energy, so the Huang–Rhys factor is a lower bound. This isn't the light of a transition within Ni's own d or f shells, which wasn't calculated. In our tests in GaN, this method's emission peaks were 0.15 to 0.9 eV too low.", "Where Ni has a partly filled d or f shell, its levels are less sure, since r²SCAN misplaces such a shell. That near the conduction-band bottom, and at so high a charge, (−1/−2) may not lie in the gap at all, given the error of the correction for the cell's size.", "With the Fermi level less than 0.52 eV below the conduction-band bottom its energy is below zero, so it would form until it had pushed the Fermi level back.", "At a charge of +2 and +1, where it isn't stable, the last carriers may be the band's own, which only so small a cell holds near the defect. The level (−1/−2) lies inside r²SCAN's own conduction band, and would leave the gap if it moved with that edge to HSE06's. An electron that might trap itself beside it wasn't sought. Only the nearest neighbours are listed, so longer bonds may be left out."]}, "run_times": {"this_property": ["Our DFT code, r²SCAN single point, 2 runs (2 atoms): 4 s (6×6×6 k-mesh) and 5 s (9×9×9 k-mesh) on 4 vCPUs (AMD EPYC).", "Our DFT code, r²SCAN single point with band energies, 3 runs (2 atoms): from 3 s (6×6×6 k-mesh, bands at 9 k-points) to 4 s (6×6×6 k-mesh, bands at 45 k-points) on 4 vCPUs (AMD EPYC), summing to 10 s.", "Our DFT code, HSE06 single point with band energies (2 atoms, 6×6×6 k-mesh, bands at 3 k-points): 14 s on 16 vCPUs (AMD EPYC).", "Our DFT code, r²SCAN DFPT Γ-point phonons, permittivity and Born charges with their ground state (2 atoms, 7×7×7 k-mesh, 7×7×7 k-mesh for the density and further k-points of its own for the field's response): 13 s on 4 vCPUs (AMD EPYC).", "pydefect, finite-size charge corrections, 29 runs: 1 to 4 s each on 4 vCPUs, summing to 68 s.", "Its runs, timed or not, include those on the perfect crystal, and any on an element, but not those behind its hull of competing phases."]}}